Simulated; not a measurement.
{"formula": "ZrCrPt6", "space_group": "P4/mmm", "property": "altermagnetism and spin splitting", "method": {"name": "r²SCAN", "program": "dft", "known_error": "Its classing of a given order agreed with a second analysis for all 137 antiferromagnets in our tests, so it is as sure as the calculated order and structure."}, "notes": ["In the calculated order, spins are parallel out to 5.61 Å, and opposed in 1/3 of the Cr–Cr pairs at 7.93 Å and in half at 8.87 Å. The real crystal's pattern can be another.", "The values leave out spin–orbit coupling.", "The remaining notes are on the crystal's structure and ground state.", "r²SCAN puts the magnetic metals Cr, Fe and Co too low in energy beside many of their compounds, so one that has been made can seem unstable, most of all where that element is among its competing phases.", "r²SCAN can give a metal moments that are too large, or that the real one lacks, and can choose the wrong order."], "caution": "The crystal's structure or ground state is in some doubt; see the notes after the results.", "structure": {"cell": {"a": 3.965, "c": 7.939}, "sites": [["Zr", "1a", 0, 0, 0], ["Cr", "1b", 0, 0, 0.5], ["Pt", "1c", 0.5, 0.5, 0], ["Pt", "1d", 0.5, 0.5, 0.5], ["Pt", "4i", 0, 0.5, 0.2537]], "relaxed_in": "r²SCAN", "starting_structure": "a calculated one from the Alexandria database"}, "values": {"is_altermagnet": false, "largest_spin_moment_within_a_sphere_μB": 3.36}, "ground_state": {"method": "r²SCAN", "program": "dft", "energy_above_hull_meV_per_atom": 9, "magnetic_order": "antiferromagnetic", "kind_of_order_is_decided_in_this_method": false}, "notes_on_the_results": {"notes": ["It isn't an altermagnet, since a translation takes one spin's atoms to the other's, which makes the two spins' bands the same at every k-point. None of the orders that were searched is one.", "The remaining notes are on the crystal's structure and ground state.", "The magnetic order is undecided, since the lowest states are too close to rank with confidence."]}}